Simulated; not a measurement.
{"formula": "Sn5AsP4", "space_group": "Immm", "property": "plasma frequency and Fermi velocity", "method": {"name": "r²SCAN", "program": "The DFT code and BoltzTraP2 26.3.1", "known_error": "In our tests on 28 metals, its plasma frequencies missed the measured ones by 13% in the median and were mostly too high, most of all in the magnets Fe and FeSn, at 1.7 and 2.6 times the measured."}, "notes": ["BoltzTraP2 interpolated the bands from 1104 irreducible k-points. The sums over the Fermi surface are at 300 K, without spin–orbit coupling. The plasma frequency is Drude's, unscreened. All electrons are taken to have one mean free path λ, which isn't calculated. Correlations that make electrons heavier are left out."], "values": {"plasma_frequency_eV": 8.33, "rms_fermi_velocity_1e5_m_per_s": 13.8, "resistivity_times_mean_free_path_1e-16_ohm_m2": 9.96, "lowest_plasma_frequency_eV": 8.02, "highest_plasma_frequency_eV": 8.6, "resistivity_times_mean_free_path_along_best_axis_1e-16_ohm_m2": 9.46, "resistivity_times_mean_free_path_along_worst_axis_1e-16_ohm_m2": 10.6}, "structure": {"cell": {"a": 3.951, "b": 5.581, "c": 19.83}, "sites": [["Sn", "2a", 0, 0, 0], ["Sn", "4i", 0, 0, 0.1988], ["Sn", "4i", 0, 0, 0.3958], ["As", "2d", 0.5, 0, 0.5], ["P", "4j", 0.5, 0, 0.1006], ["P", "4j", 0.5, 0, 0.2987]], "relaxed_in": "r²SCAN", "starting_structure": "a calculated one from the Alexandria database"}, "ground_state": {"method": "r²SCAN", "program": "dft", "energy_above_hull_meV_per_atom": 52, "magnetic_order": "none"}, "notes_on_the_results": {"notes": ["The plasma frequency is 8.60 eV along b, 8.37 along c and 8.02 along a, with a root mean square of 8.33. On their own k-mesh, these sums have 0.30 states per eV and atom at the Fermi level.", "The resistivity times λ is 9.46 × 10⁻¹⁶ Ω m² along b, 9.88 along c and 10.6 along a, with a harmonic mean of 9.96."]}, "run_times": {"this_property": ["r²SCAN single point with band energies, 7 runs (10 atoms, 240 k-points): from 10 s (bands at 65 k-points) to 23 s (bands at 1,104 k-points) on 16 vCPUs, summing to 1.9 min.", "BoltzTraP2, band interpolation and Boltzmann transport, 4 runs (10 atoms, 5 bands): from 11 s (420 irreducible k-points) to 15 s (1,104 irreducible k-points) on 4 vCPUs (AMD EPYC), summing to 54 s.", "Together these used 34 vCPU-minutes."]}}